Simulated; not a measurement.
{"formula": "KRuO3", "space_group": "R-3", "property": "magnetic ground state among collinear orders", "method": {"name": "r²SCAN", "program": "dft", "known_error": "On insulators without a U in our tests, it told rightly whether a magnet has a net moment or is an antiferromagnet in 124 of 135, missed measured ordered moments by 0.4 μB on average, and gave an order to 9 of 22 that really have none. Its competing phases and elements may have used any of our builds. Put on one zero, their energies agreed within 0.13 meV per atom in nine of ten, but about one magnetic run in fifty ended in another state."}, "notes": ["The moments are spins alone, and a site's is that within a sphere whose radius is about 0.4 of its atom's shortest bond. That holds only a third to three quarters of a 4d or 5d ion's spin."], "caution": "Some of these results are doubtful; see the notes after them.", "values": {"magnetic_order": "antiferromagnetic", "kind_of_order_is_decided_in_this_method": true, "net_moment_μB_per_formula_unit": 0.0, "site_moments_μB": {"Ru": [1.37, -1.37]}, "list_of_orders": [{"order": "the ground state's order (spins opposed in all of the Ru–Ru pairs at 3.07 Å and all at 5.86 Å)", "energy_meV_per_magnetic_atom": -312}, {"order": "spins opposed in all of the Ru–Ru pairs at 3.07 Å and none at 5.86 Å", "energy_meV_per_magnetic_atom": -312}, {"order": "spins opposed in 2/3 of the Ru–Ru pairs at 3.07 Å and all at 5.86 Å", "energy_meV_per_magnetic_atom": -213}, {"order": "spins opposed in 1/3 of the Ru–Ru pairs at 3.07 Å and none at 5.86 Å", "energy_meV_per_magnetic_atom": -118}, {"order": "parallel spins", "energy_meV_per_magnetic_atom": 0}]}, "structure": {"cell": {"a": 5.323, "c": 17.788}, "sites": [["K", "6c", 0, 0, 0.1414], ["Ru", "6c", 0, 0, 0.3352], ["O", "18f", 0.0037, 0.3952, 0.9402]], "relaxed_in": "r²SCAN", "starting_structure": "a calculated one from the Open Quantum Materials Database"}, "ground_state": {"method": "r²SCAN", "program": "dft", "energy_above_hull_meV_per_atom": 31}, "notes_on_the_results": {"notes": ["By their coarse meshes of k-points, the list's energies can be several meV off.", "The crystal lies 31 meV per atom above another structure of this formula, one from our own calculations in space group P6_3/mmc.", "Spins are opposed in all of the Ru–Ru pairs at 3.07 Å. The spins form alternating (101) layers, 1.5 to 3.0 Å apart.", "This is the lowest state found from 18 collinear starts. The list's distances and energies, per Ru, are from rougher runs with fewer k-points, on one structure close to the final one. With the two compared states relaxed and with the full k-points, this state lies 262 meV per Ru below parallel spins. The list leaves out further states, from −0.7 up. In the list, the state at 0 is a metal.", "Without a U, the gap in r²SCAN of a compound with moments on an open d shell can be several times too narrow.", "The ground state leaves out spin–orbit coupling, which is strong on Ru, and can change or remove the moments, and with them the order and any gap."]}}